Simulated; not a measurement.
{"formula": "CrNi9Zn2", "space_group": "P4/mmm", "property": "electric field gradients and quadrupole couplings", "method": {"name": "r²SCAN", "program": "our DFT code", "known_error": "In our tests on 74 crystals, none a known magnet or with a U, 83 quadrupole couplings lay typically 10% from the measured ones, but small ones can be far off, and in four salts with nearly degenerate d orbitals Fe's Mössbauer splittings were mostly 1.6 to 3 times too large."}, "notes": ["The gradients are for atoms at rest. Vzz is the tensor's principal value of largest size. A coupling is the size of eQVzz/h, for the isotope's tabulated quadrupole moment Q (Stone, IAEA, INDC(NDS)-0833, 2021). A site's number counts its element's sites in the structure's order.", "The gradient at Ni1, Ni2, Ni3 and Ni4 is less sure than the known error says. In our repeats of gradients over 0.3 × 10²¹ V/m² that passed our other checks, our DFT code's and VASP's sizes differed by over a quarter at 17 of 48 sites of Ni and 12 of 44 of Ir, against 4% of all others.", "The gradients are those of the magnetic state, whose order, uneven filling of the orbitals or slight distortion can give a site a gradient or an asymmetry that the structure's symmetry forbids. Where it makes a site's atoms differ, the largest is given. An NQR line leaves out the hyperfine field of that order, which would split it.", "The remaining notes are on the crystal's structure and ground state.", "r²SCAN puts the magnetic metals Cr, Fe and Co too low in energy beside many of their compounds, so one that has been made can seem unstable, most of all where that element is among its competing phases.", "r²SCAN can give a metal moments that are too large, or that the real one lacks, and can choose the wrong order."], "caution": "Some of these results are doubtful; see the notes after them.", "structure": {"cell": {"a": 3.523, "c": 10.604}, "sites": [["Cr", "1a", 0, 0, 0], ["Ni", "1c", 0.5, 0.5, 0], ["Ni", "2e", 0, 0.5, 0.5], ["Ni", "2h", 0.5, 0.5, 0.3327], ["Ni", "4i", 0, 0.5, 0.1648], ["Zn", "2g", 0, 0, 0.3341]], "relaxed_in": "r²SCAN", "starting_structure": "a calculated one from the Alexandria database"}, "values": {"sites": {"Cr": {"Vzz_1e21_V_per_m2": 0.54, "asymmetry": 0.0, "isotope": "53Cr", "quadrupole_coupling_size_MHz": 1.96, "highest_NQR_line_MHz": 0.979}, "Ni1": {"Vzz_1e21_V_per_m2": -3.29, "asymmetry": 0.0, "isotope": "61Ni", "quadrupole_coupling_size_MHz": 12.9, "highest_NQR_line_MHz": 6.44}, "Ni2": {"Vzz_1e21_V_per_m2": 0.47, "asymmetry": 0.29, "isotope": "61Ni", "quadrupole_coupling_size_MHz": 1.83, "highest_NQR_line_MHz": 0.927}, "Ni3": {"Vzz_1e21_V_per_m2": 0.64, "asymmetry": 0.0, "isotope": "61Ni", "quadrupole_coupling_size_MHz": 2.49, "highest_NQR_line_MHz": 1.25}, "Ni4": {"Vzz_1e21_V_per_m2": -1.73, "asymmetry": 0.71, "isotope": "61Ni", "quadrupole_coupling_size_MHz": 6.79, "highest_NQR_line_MHz": 3.66}, "Zn": {"Vzz_1e21_V_per_m2": 0.16, "asymmetry": 0.0, "Vzz_axis": "along c", "isotope": "67Zn", "quadrupole_coupling_size_MHz": 0.477, "highest_NQR_line_MHz": 0.143}}}, "ground_state": {"method": "r²SCAN", "program": "our DFT code", "energy_above_hull_meV_per_atom": 6, "magnetic_order": "ferrimagnetic"}, "notes_on_the_results": {"notes": ["At Cr, Ni1, Ni2, Ni3 and Ni4, a coarser mesh of k-points may change the gradient by up to a quarter, or by 0.04 × 10²¹ V/m² where it is small."]}, "run_times": {"this_property": ["Our DFT code, r²SCAN single point with electric field gradients, 2 runs (12 atoms, spin-polarised): 49 s (726 k-points) and 63 s (1,352 k-points) on 16 vCPUs (AMD EPYC)."]}}